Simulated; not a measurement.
{"reaction": "BiH2(NiPr2) → BiH2(NHiPr) + propene", "what": "Loss of an alkene from NiPr2 in (diisopropylamido)dihydridobismuth, in the gas", "ligands": {"NiPr2": "diisopropylamido", "NHiPr": "isopropylamido"}, "about": "Each species is calculated as one uncharged molecule in vacuum, in its lowest form found, whatever its form in a real solid, liquid or vapour. Molecules are chosen to fill series, and some have never been made.", "series": ["Loss of an alkene from NiPr2 in MH2(NiPr2), in the gas", "Loss of an alkene from X in BiH2X, in the gas"], "method": {"program": "The DFT code, in Gaussian basis sets, with all electrons and scalar relativity (X2C).", "structures": "Shapes, conformers and spins were searched with the learned potential OrbMol-v2. The lowest few of each spin were then relaxed in PBE0-D3(BJ), which also gave the harmonic vibrations. That used x2c-TZVPPall on C and H, and the energies' basis on other atoms.", "energies": "Single points on those structures, each with a search for lower electronic states, in x2c-TZVPPall (quadruple zeta from K on) with added diffuse functions, and with no counterpoise correction. Open shells are unrestricted, and so is a singlet where that lowers it. Each species has the spin that is lowest in ωB97M-V, which is the main method. ωB97M(2) is a double hybrid.", "CCSD(T)": "On restricted Hartree–Fock orbitals, in x2c-TZVPPall, plus MP2's change on going to x2c-QZVPPall with added diffuse functions. Hf to Hg instead have cc-pwCVTZ-PP and cc-pwCVQZ-PP, with core potentials. The valence is correlated, with any shells just under it, and the rest is frozen. It isn't extrapolated to a complete basis.", "thermal_terms": "An ideal gas at 1 bar, of rigid rotors with PBE0-D3(BJ)'s unscaled harmonic vibrations. The entropy of modes under about 100 cm⁻¹ is damped by Grimme's formula. Only one conformer counts, so entropies and free energies of floppy molecules are rough. All the methods share these terms, and the spin–orbit shift.", "charges_and_bond_orders": "Intrinsic charges and spin populations come from the DFT code's own form of intrinsic atomic orbitals, and bond orders are Wiberg–Mayer indices in similar orbitals.", "spin_orbit_coupling": "Its shift is that of self-consistent two-component PBE0, in a triple-zeta basis with spin–orbit core potentials on heavy atoms. A light degenerate radical has its first-order lowering instead, and a free F, Cl or Br atom has its hydride's shift plus that lowering (an atom's from the DFT code's built-in PBE atom)."}, "check_against_measurements": "This kind of step is unchecked, as the check had no such case. On 16 measured enthalpies of reductive elimination (of H2, CH4, SiH4 or a halogen, mostly from groups 13 and 14), ωB97M-V is off by a mean of 11 kJ/mol (3.7%), and passes the marks that were set beforehand.", "check_of_the_search": "Of 139 random reactions that were searched again, with 2.5 times the effort and other random starts, 0 of 263 species and 2 of 32 saddles came out over 4 kJ/mol lower. The largest fall in a barrier was 41 kJ/mol (13%). The reaction enthalpies moved by a mean of 0.1 kJ/mol (0.04%). That leaves out 1 whose repeat hadn't ended.", "products_less_reactants": {"enthalpy_at_298_K_kJ_per_mol": {"ωB97M-V": 62.3, "PBE0-D3(BJ)": 70.6, "r²SCAN-D4": 61.0, "ωB97M(2)": 65.1, "CCSD(T)": 61.3}, "agreement": "The 5 values agree on its sign. They span 10 kJ/mol, or 15% of ωB97M-V's.", "its_parts_kJ_per_mol": {"ωB97M-V electronic energy": 71.3, "spin–orbit shift": 0.1, "PBE0-D3(BJ) zero-point energy": -11.5, "heating to 298 K": 2.4}, "PBE0-D3(BJ)_entropy_at_298_K_J_per_mol_K": 189, "ωB97M-V_Gibbs_energy_at_1_bar_kJ_per_mol": {"298 K": 6, "500 K": -33, "700 K": -72}, "D3(BJ)_dispersion's_part_of_PBE0's_value_kJ_per_mol": 21.1}, "barrier": {"path": "One step, in the reactant's spin, in which a hydrogen moves from the alkyl group's second carbon to the ligand's donor atom, whose bond to that group breaks. No other mechanism was searched, and one may be faster.", "search": "It's the lowest found in 32 tries with the learned potential OrbMol-v2, refined in PBE0-D3(BJ). Only the potential's own saddle, which lies close by, was followed downhill to both sides.", "check_against_measurements": "This kind of step is unchecked, as the check had no such case. A check on 9 measured activation energies (of β-hydride elimination from alkyls of B, Al and Ga, and of the decay of SiH4, Si2H6 and GeH4) missed its marks, as only 5 gave a saddle in PBE0. With ωB97M-V added for such saddles, 9 of the same cases give one, and ωB97M-V is off by a mean of 10 kJ/mol (6.3%), and most on Si2H6, whose saddle lies under its products. Its changes between like molecules are 83% off, and too few are clear for a verdict.", "from_the_separate_reactants_to_the_saddle_without_tunnelling": {"enthalpy_at_298_K_kJ_per_mol": {"ωB97M-V": 253.7, "PBE0-D3(BJ)": 241.0, "r²SCAN-D4": 232.1, "ωB97M(2)": 253.1, "CCSD(T)": 248.6}, "agreement": "The 5 values agree on its sign. They span 22 kJ/mol, or 9% of ωB97M-V's.", "its_parts_kJ_per_mol": {"ωB97M-V electronic energy": 272.6, "spin–orbit shift": -2.0, "PBE0-D3(BJ) zero-point energy": -17.1, "heating to 298 K": 0.3}, "PBE0-D3(BJ)_entropy_at_298_K_J_per_mol_K": 9, "ωB97M-V_Gibbs_energy_at_1_bar_kJ_per_mol": {"298 K": 251, "500 K": 249, "700 K": 247}, "D3(BJ)_dispersion's_part_of_PBE0's_value_kJ_per_mol": -1.2}, "saddle_in_PBE0-D3(BJ)": {"imaginary_wavenumber_cm⁻¹": 1329, "breaking": [{"bond": "C–H", "length_Å": 1.622, "order": 0.32}, {"bond": "N–C", "length_Å": 1.598, "order": 0.83}], "forming": [{"bond": "N–H", "length_Å": 1.172, "order": 0.55}], "moving_hydrogen's_intrinsic_charge_e": 0.27, "centre's_intrinsic_charge_e": 0.51, "atoms_Å": "Bi 0.000 0.000 0.000; H 0.361 -0.729 -1.593; H 1.738 0.052 0.393; C -2.302 -2.589 0.115; C -1.391 -2.506 1.328; C -2.014 -1.670 2.433; N -0.043 -1.992 1.016; C 1.083 -3.001 0.498; C 0.588 -4.421 0.328; C 2.051 -2.816 1.614; H -2.600 -1.589 -0.215; H -1.820 -3.092 -0.723; H -3.216 -3.135 0.360; H -1.245 -3.516 1.721; H -1.368 -1.641 3.311; H -2.190 -0.643 2.102; H -2.978 -2.090 2.726; H 1.391 -2.604 -0.472; H -0.291 -4.517 -0.313; H 0.372 -4.883 1.293; H 1.394 -4.996 -0.129; H 0.705 -1.964 1.918; H 2.937 -2.230 1.381; H 2.296 -3.726 2.159"}}, "rates": {"method": "Transition-state theory for this one path, with no tunnelling or recrossing. It's capped where the step or its reverse would outrun the collisions of hard spheres 5 Å across. It's the forward rate alone, in the high-pressure limit, so a small molecule at a reactor's pressure can be far slower, and a surface far faster. The rates aren't checked against measurements, and an error of 10 kJ/mol changes one 8-fold at 300 °C. The methods share their entropies, whose error can be tenfold too, and isn't in the spread.", "200 °C": {"log10_of_the_rate_per_s": {"ωB97M-V": -14.6, "PBE0-D3(BJ)": -13.1, "r²SCAN-D4": -12.2, "ωB97M(2)": -14.5, "CCSD(T)": -14.0}, "spread_across_methods_in_powers_of_ten": 2.4, "in_ωB97M-V": {"set_by": "the saddle", "ΔH_kJ_per_mol": 254, "log10_of_the_prefactor_of_exp(−ΔH/RT)_per_s": 13.5}}, "300 °C": {"log10_of_the_rate_per_s": {"ωB97M-V": -9.6, "PBE0-D3(BJ)": -8.4, "r²SCAN-D4": -7.6, "ωB97M(2)": -9.5, "CCSD(T)": -9.1}, "spread_across_methods_in_powers_of_ten": 2.0, "in_ωB97M-V": {"set_by": "the saddle", "ΔH_kJ_per_mol": 254, "log10_of_the_prefactor_of_exp(−ΔH/RT)_per_s": 13.6}}, "400 °C": {"log10_of_the_rate_per_s": {"ωB97M-V": -6.1, "PBE0-D3(BJ)": -5.1, "r²SCAN-D4": -4.4, "ωB97M(2)": -6.0, "CCSD(T)": -5.7}, "spread_across_methods_in_powers_of_ten": 1.7, "in_ωB97M-V": {"set_by": "the saddle", "ΔH_kJ_per_mol": 254, "log10_of_the_prefactor_of_exp(−ΔH/RT)_per_s": 13.6}}}, "species": [{"species": "BiH2(NiPr2)", "name": "(diisopropylamido)dihydridobismuth", "formula": "C6H16BiN", "spin": "singlet", "starts_relaxed": {"by the learned potential": 32, "by DFT, until clearly higher": 3}, "in_PBE0-D3(BJ)": {"bonds_to_the_centre": [{"ligand": "H", "count": 1, "distances_Å": {"Bi–H": 1.79}, "bond_order": 0.96, "relaxed_force_constant_N_per_m": 193, "ligand's_intrinsic_charge_e": -0.11}, {"ligand": "H", "count": 1, "distances_Å": {"Bi–H": 1.808}, "bond_order": 0.93, "relaxed_force_constant_N_per_m": 177, "ligand's_intrinsic_charge_e": -0.14}, {"ligand": "NiPr2", "count": 1, "distances_Å": {"Bi–N": 2.136}, "bond_order": 0.87, "relaxed_force_constant_N_per_m": 213, "ligand's_intrinsic_charge_e": -0.32}], "angles_degrees": {"H–Bi–H": [89], "H–Bi–N": [91, 97]}, "centre's_charge_e": {"intrinsic": 0.57, "Bader": 1.07}, "dipole_moment_D": 0.79, "highest_filled_level_eV": -5.84, "orbital_gap_eV": 5.29, "zero_point_energy_kJ_per_mol": 543.0, "entropy_at_298_K_J_per_mol_K": 456, "strongest_harmonic_infrared_bands_[cm⁻¹,km/mol]": [[1224, 94], [1745, 270], [1811, 245], [3106, 64], [3119, 93]], "atoms_Å": "Bi 0.000 0.000 0.000; H -0.436 1.732 -0.121; H -0.838 -0.075 1.601; C 3.284 2.379 1.606; C 2.025 1.533 1.775; C 1.907 1.011 3.204; N 1.940 0.512 0.735; C 2.918 -0.568 0.780; C 3.420 -0.884 -0.622; C 2.440 -1.844 1.471; H 3.278 3.213 2.311; H 3.338 2.778 0.593; H 4.191 1.801 1.795; H 1.176 2.201 1.603; H 2.760 0.381 3.467; H 1.881 1.841 3.914; H 0.994 0.427 3.334; H 3.772 -0.192 1.354; H 3.828 0.011 -1.092; H 4.190 -1.659 -0.604; H 2.602 -1.250 -1.251; H 2.052 -1.639 2.469; H 1.645 -2.324 0.890; H 3.252 -2.570 1.560"}}, {"species": "BiH2(NHiPr)", "name": "dihydrido(isopropylamido)bismuth", "formula": "C3H10BiN", "spin": "singlet", "starts_relaxed": {"by the learned potential": 32, "by DFT, until clearly higher": 3}, "in_PBE0-D3(BJ)": {"bonds_to_the_centre": [{"ligand": "H", "count": 1, "distances_Å": {"Bi–H": 1.804}, "bond_order": 0.94, "relaxed_force_constant_N_per_m": 181, "ligand's_intrinsic_charge_e": -0.14}, {"ligand": "H", "count": 1, "distances_Å": {"Bi–H": 1.788}, "bond_order": 0.96, "relaxed_force_constant_N_per_m": 195, "ligand's_intrinsic_charge_e": -0.11}, {"ligand": "NHiPr", "count": 1, "distances_Å": {"Bi–N": 2.14}, "bond_order": 0.89, "relaxed_force_constant_N_per_m": 212, "ligand's_intrinsic_charge_e": -0.33}], "angles_degrees": {"H–Bi–H": [89], "H–Bi–N": [94, 96]}, "centre's_charge_e": {"intrinsic": 0.58, "Bader": 1.06}, "dipole_moment_D": 1.2, "highest_filled_level_eV": -6.52, "orbital_gap_eV": 5.78, "zero_point_energy_kJ_per_mol": 322.2, "entropy_at_298_K_J_per_mol_K": 380, "strongest_harmonic_infrared_bands_[cm⁻¹,km/mol]": [[548, 40], [1764, 253], [1823, 227], [2941, 41], [3128, 67]], "atoms_Å": "Bi 0.000 0.000 0.000; H 1.313 0.910 0.838; H -0.395 -0.810 1.544; C -2.361 3.639 1.009; C -1.380 2.513 1.292; C -1.662 1.878 2.639; N -1.494 1.516 0.230; H -2.152 4.112 0.046; H -3.382 3.251 0.985; H -2.300 4.410 1.780; H -0.367 2.948 1.330; H -2.665 1.444 2.646; H -1.596 2.623 3.434; H -0.949 1.084 2.866; H -1.556 1.986 -0.666"}}, {"species": "propene", "name": "propene", "formula": "C3H6", "smiles": "C=CC", "spin": "singlet"}], "run_times": ["search over shapes, conformers and spins, with the learned potential OrbMol-v2, 3 runs (9 to 24 atoms): 18 to 173 s each on 4 vCPUs (AMD EPYC).", "PBE0-D3(BJ) relaxations and vibrations, in the DFT code, 2 runs (15 to 24 atoms): 248 to 505 s each on 8 vCPUs (Intel Xeon).", "single points in four functionals, with PBE0's charges and bond orders, in the DFT code, 3 runs (15 to 24 atoms): 102 to 382 s each on 8 vCPUs (AMD EPYC).", "PBE0-D3(BJ) relaxations and vibrations, in the DFT code (9 atoms): 12 s on 4 vCPUs (AMD EPYC).", "single points in four functionals, with PBE0's charges and bond orders, in the DFT code (9 atoms): 27 s on 4 vCPUs (AMD EPYC).", "PBE0 single points without and with spin–orbit coupling, in the DFT code, 2 runs (24 atoms): 24 to 29 s each on 8 vCPUs (AMD EPYC).", "CCSD(T) in a triple-zeta basis, and MP2 in a quadruple-zeta one, in the DFT code, 2 runs (24 atoms): 396 to 480 s each on 32 vCPUs (AMD EPYC).", "PBE0 single points without and with spin–orbit coupling, in the DFT code, 2 runs (9 to 15 atoms): 4 to 13 s each on 4 vCPUs (AMD EPYC).", "CCSD(T) in a triple-zeta basis, and MP2 in a quadruple-zeta one, in the DFT code (15 atoms): 95 s on 16 vCPUs (AMD EPYC).", "CCSD(T) in a triple-zeta basis, and MP2 in a quadruple-zeta one, in the DFT code (9 atoms): 7 s on 8 vCPUs (AMD EPYC).", "search for the saddle point, with the learned potential OrbMol-v2 (24 atoms): 756 s on 4 vCPUs (AMD EPYC).", "PBE0-D3(BJ) saddle search and vibrations, in the DFT code (24 atoms): 398 s on 8 vCPUs (AMD EPYC)."]}